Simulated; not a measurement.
{"formula": "Ca6MgGa", "space_group": "I4/mmm", "property": "relaxed structure and formation energy", "method": {"name": "r²SCAN", "program": "dft", "known_error": "On alloys and other crystals with few anions or none in our tests, it missed measured formation enthalpies by 0.05 eV per atom and volumes by 1.5% on average. Its competing phases and elements may have used any of our builds. Put on one zero, their energies agreed within 0.13 meV per atom in nine of ten, but about one magnetic run in fifty ended in another state."}, "notes": ["A learned potential took the relaxation's first steps, and DFT finished it. No distortion of lower symmetry was looked for, except any that an order of spins or orbitals brings, so the crystal may be unstable against one.", "The hull is built from a list of measured and predicted phases of these elements, in the same method. Most of those were relaxed by a learned potential and then loosely by DFT, which in a few left the potential's cell as it was.", "The states at the Fermi level are averaged over about 0.1 eV.", "A label such as Ca1 counts that element's sites, in the structure's order.", "The formation energy is relative to fcc Ca, hcp Mg and α-Ga.", "Our list of phases has no other structure of this formula, so none was compared."], "structure": {"cell": {"a": 5.404, "c": 19.117}, "sites": [["Ca", "4e", 0, 0, 0.2484], ["Ca", "8g", 0, 0.5, 0.0975], ["Mg", "2a", 0, 0, 0], ["Ga", "2b", 0, 0, 0.5]], "relaxed_in": "r²SCAN", "before_relaxation": {"source": "a calculated one from the Alexandria database", "space_group": "I4/mmm", "cell": {"a": 5.426, "c": 18.826}, "sites": [["Ca", "4e", 0, 0, 0.2486], ["Ca", "8g", 0, 0.5, 0.0987], ["Mg", "2a", 0, 0, 0], ["Ga", "2b", 0, 0, 0.5]]}}, "values": {"formation_energy_eV_per_atom": -0.135, "energy_above_hull_meV_per_atom": 51, "cohesive_energy_eV_per_atom": 2.27, "band_gap_eV": 0.0, "states_at_fermi_level_per_eV_per_atom": 0.73, "unenhanced_sommerfeld_coefficient_mJ_per_K2_per_mol_of_atoms": 1.72, "density_g_per_cm3": 1.99, "volume_Å3_per_atom": 34.89, "magnetic_order": "none", "dimensions_of_bonding": 3, "is_polar": false, "nearest_neighbours_Å": {"Ca–Ga": 3.28, "Ca–Mg": 3.28, "Ca–Ca": 3.73}, "neighbours": {"Ca1": "12 Ca (4 at 3.82, 4 at 3.95 and 4 at 4.00 Å) [cuboctahedron]", "Ca2": "2 Mg at 3.28 Å, 2 Ga at 3.28 Å and 9 Ca at 3.73 to 4.00 Å", "Mg": "8 Ca at 3.28 Å [cube]", "Ga": "8 Ca at 3.28 Å [cube]"}, "shortest_distances_of_other_pairs_Å": {"Mg–Ga": 3.82}, "lowest_mixture_of_other_formulas": [{"formula": "Ca28Ga11", "space_group": "Imm2", "share_of_atoms": 0.443, "formation_energy_eV_per_atom": -0.362, "structure_is_from": "the Materials Project"}, {"formula": "Ca", "share_of_atoms": 0.369}, {"formula": "CaMg2", "space_group": "P6_3/mmc", "share_of_atoms": 0.188, "formation_energy_eV_per_atom": -0.131, "structure_is_from": "the Materials Project"}], "energy_above_that_mixture_meV_per_atom": 51}, "notes_on_the_results": {"notes": ["The relaxed crystal is itself among the listed phases, one from Alexandria.", "No lower state came from starting with parallel or opposed spins. The first, coarse run had moments, which died in the relaxation."]}, "run_times": {"relaxation_and_ground_state": ["The learned potential PET-MAD, first guess at the structure, which DFT may not use (8 atoms): 13 s on 4 vCPUs (AMD EPYC).", "r²SCAN single point, 8 runs: from 6 s (8 atoms, 147 k-points, light settings) to 23 s (16 atoms, 64 k-points, spin-polarised, light settings) on 4 vCPUs (AMD EPYC), summing to 1.9 min.", "r²SCAN single point (16 atoms, 64 k-points, spin-polarised, light settings): 25 s on 16 vCPUs (AMD EPYC).", "r²SCAN relaxation, 2 runs (8 atoms, 147 k-points, spin-polarised, 5 steps): 16 to 25 s each on 16 vCPUs.", "r²SCAN single point with band energies (8 atoms, 200 k-points, bands at 87 k-points): 8 s on 16 vCPUs (AMD EPYC).", "Together these used 28 vCPU-minutes."]}}